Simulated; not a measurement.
{"title": "Selective deposition: the packing of a layer of HCOOH [formic acid] on amorphous SiO₂ with 4.1 OH per nm²", "series": [{"series": "Selective deposition: a layer of HCOOH [formic acid] on each surface", "what_changes": "the surface"}, {"series": "Selective deposition: a layer of each inhibitor on amorphous SiO₂ with 4.1 OH per nm²", "what_changes": "the inhibitor"}], "layer": "a layer of CHO₂ from HCOOH, held by O–Si bonds, in place of some of the face's OH", "equation": "HCOOH + OH* → CHO₂* + H₂O", "notation": "A star marks what is bound to the surface.", "method": {"slab": "The slab was cut from a glass that the learned potential PET-MAD-S 1.6 quenched from the melt, and that r²SCAN+rVV10 relaxed to zero stress. Its lower part is held, and the cut bonds there are capped with H or OH. That potential chose which silanols to condense, and annealed the top, and r²SCAN+rVV10 then chose among several forms. For this record DFT relaxed all but the 34 held atoms of the slab's 101 (Si₂₉H₁₂O₆₀), in a periodic cell of 12.05 by 12.04 Å at 91° (1.45 nm²) that is 27.5 Å high.", "dft": "Plane-wave PAW DFT, with a cutoff of 540 eV (around which the plane waves fade out), the Γ point alone, Gaussian smearing of 0.01 eV and a dipole correction. Each gas is one molecule in a box, at the same cutoff. Structures were converged on r²SCAN+rVV10's own forces, nearly always to 0.04 eV/Å, and to 0.1 unless a doubt says otherwise, by our optimiser, in which a learned potential only chooses the next point. Each energy is then a single point with a search for lower electronic states, magnetic ones included. The values in HSE06-D3(BJ), optB88-vdW, rev-vdW-DF2 and ωB97M-V are such single points on r²SCAN+rVV10's structures, and not those methods' own minima or saddles.", "form": "Its form is the product of a first reaction on the clean face: condensation of its O–H with the face's O–H group. Our rule on r²SCAN+rVV10's rates picked it as the likeliest to last, of the forms that were calculated.", "search": "Molecules were added one at a time, from 477 starts in all, which the potential PET-MAD (PET-MAD-S 1.6, learned from r²SCAN without spin), with D3(BJ) added, relaxed and ranked. In that search each took the lowest site that was left, and the earlier ones kept theirs, though DFT may have preferred other sites at each coverage. The best were also annealed from 450 K with a second learned potential. At each listed coverage DFT took a few steps from the best few of each search, and relaxed the lowest. A lower packing may exist.", "lower_forms": "In r²SCAN+rVV10, the search for a precursor's reactions on this layer found the cell with 5 molecules 0.13 eV lower and the layer with a hole 0.21 eV lower. In r²SCAN+rVV10, the search for a molecule's loss from this layer found the cell with 6 molecules 0.04 eV lower. In r²SCAN+rVV10, a start from the packing of an inhibitor with other tails found the cell with 2 molecules 0.07 eV lower, the cell with 3 molecules 0.14 eV lower and the cell with 4 molecules 0.12 eV lower. DFT relaxed each such form, in which molecules or protons have moved, and perhaps some of the face's own atoms and bonds. The energies below are the lowest forms', but the structures, their other properties and the run times are the first search's. ωB97M-V wasn't run on all those forms, so some energies lack it."}, "known_errors": ["This method's transition states missed our check against measurements: r²SCAN+rVV10 put 18 of 19, mostly of small molecules on silicon and metals, lower against the gas than experiments do, and was off by 0.38 eV on average (76% of their mean size, or 3.7 decades in a rate at 250 °C), and rev-vdW-DF2 by 0.30 eV (59%). A second check judged r²SCAN+rVV10's mean errors by pass marks that we fixed beforehand. Its measurements are mostly of small molecules, and its desorptions mostly of weakly bound ones, near 200 K. The 55 free-energy barriers to desorption from metals were 22% off, mostly too high, which passes, but is no better than guessing one value for all (rev-vdW-DF2 was 30% off, mostly too low, and misses). Without Au and Ag r²SCAN+rVV10's error is 32%, which would miss. The 31 on bare oxides and graphite were 18% off, which passes (rev-vdW-DF2 was 29% off, and misses). The 20 prefactors of desorption were 1.5 decades off, mostly too high, which only just passes, but is no better than guessing one value for all. The 16 free-energy barriers to a first reaction on metals were 26% off, mostly too low, which misses (rev-vdW-DF2 was 26% off, mostly too low, and misses). The 14 free-energy barriers to a layer's decomposition on metals were 51% off, mostly too high, which misses, and is no better than guessing one value for all (rev-vdW-DF2 was 50% off, and misses). The worst was four times too high, in a perfect layer that left its fragments no free site, and 3 more layers gave no value. The 10 chances that a precursor reacts at a collision were 4.2 decades off, too high in 8, which misses, and is no better than guessing one value for all (rev-vdW-DF2 was 4.0 decades off, too high in 8, and misses). About half of those references are our estimates from the dose that saturates a face, whereas the calculation is for its best site. The 12 chances that H₂ or CH₄ reacts at a collision with a metal were 1.6 decades off, too high in 12, which passes (rev-vdW-DF2 was 1.0 decades off, too high in 10, and passes). The 43 full layers' densities were 27% off, which misses. On metals the outcome was right for 42 of 43 molecules that react on heating, and 18 of 27 that leave whole, which misses. Another 5 of its slowest cases hadn't ended. No rate was checked for a precursor of Mo, Ru or Hf, on a native oxide, or for any precursor on a layer.", "Of 30 random early layers that were searched again, twice as hard and from another seed, 28 (nine on conductors) were compared in r²SCAN+rVV10, as the other two had since been given another form. The full layer's count changed in 10 (36%), by one molecule in seven and by two in three, so its density is rough. At the same coverage the mean energy of adding moved by 0.05 eV on average (4% of its mean size), either way. The first molecule's moved by over 0.1 eV in five, and by 0.69 eV (32%) at most.", "This is one patch of 1.5 nm² of one glass, whose sites differ from each other and from other patches'. It has strained small rings, and hollows about 5 Å deep.", "Every molecule takes one form, that of the first on the clean face, and counts only if it lies about as close to the face as that. Later reactions, such as further bonds to the face or cross-links, are left out, as are the barriers to adding each molecule. The cell holds a whole number of molecules, so the density comes in steps of 0.69 per nm². A real layer has disorder and gaps that so small a cell can't show.", "Energies are electronic ones, extrapolated to no smearing, with no zero-point, thermal or entropy terms and no spin–orbit coupling. They hold for this slab and coverage, and the slab's size wasn't varied for this case.", "These are calculated steps on ideal slabs, and no forecast of whether or where a film grows, even where the methods agree. A rule that we built on such steps called 22 of 50 published cases of selective deposition rightly (44%), where always saying “no selectivity” gets 25.", "The SiO₂ slab isn't in its lowest form. The values here count from the slab as it was prepared, unless they say otherwise."], "coverages": {"about": "An energy of adding is the equation's, for each molecule that was added since the row before, and is negative where that is favourable. Heights are those of each molecule's top atom above the clean face's four highest heavy atoms. The hidden share and the widest opening (a circle's diameter) are of the molecules' van der Waals spheres, seen from straight above. The spacing is the mean distance to the nearest molecule's foot. Charges are Bader's, for each molecule's largest fragment. All but the energies are r²SCAN+rVV10's.", "in_order": [{"molecules": 0, "per_nm2": 0.0, "protons_on_the_face": {"O–H": 6}, "dipole_e_Å": -0.49, "levels_from_the_vacuum_eV": {"highest_filled": -8.16, "lowest_empty": -1.93}}, {"molecules": 1, "per_nm2": 0.7, "energy_of_adding_eV": {"r²SCAN+rVV10": -0.04, "rev-vdW-DF2": -0.04, "optB88-vdW": -0.08, "HSE06-D3(BJ)": -0.06, "ωB97M-V": -0.05}, "bonds_to_the_face": {"O–Si": {"for_each_molecule": 1.0, "mean_Å": 1.67}}, "hydrogen_bonds": {"the face's O–H to its O": {"for_each_molecule": 1.0, "mean_Å": 1.75}}, "heights_Å": [1.3], "spacing_Å": 12.0, "hidden_share": 0.1, "widest_opening_Å": 12.0, "charge_e": -0.84, "protons_on_the_face": {"O–H": 5}, "dipole_e_Å": -0.6, "levels_from_the_vacuum_eV": {"highest_filled": -8.24, "lowest_empty": -2.32}}, {"molecules": 2, "per_nm2": 1.4, "bonds_to_the_face": {"O–Si": {"for_each_molecule": 1.0, "mean_Å": 1.65}}, "hydrogen_bonds": {"the face's O–H to its O": {"for_each_molecule": 1.0, "mean_Å": 1.8}}, "heights_Å": [-0.3, 0.8], "spacing_Å": 6.8, "hidden_share": 0.21, "widest_opening_Å": 7.7, "charge_e": -0.83, "protons_on_the_face": {"O–H": 4}, "dipole_e_Å": -0.7, "levels_from_the_vacuum_eV": {"highest_filled": -8.08, "lowest_empty": -2.39}}, {"molecules": 3, "per_nm2": 2.1, "bonds_to_the_face": {"O–Si": {"for_each_molecule": 1.0, "mean_Å": 1.66}}, "hydrogen_bonds": {"the face's O–H to its O": {"for_each_molecule": 0.7, "mean_Å": 1.84}}, "heights_Å": [0.5, 0.9, 1.2], "spacing_Å": 3.9, "hidden_share": 0.29, "widest_opening_Å": 7.7, "charge_e": -0.84, "protons_on_the_face": {"O–H": 3}, "dipole_e_Å": -0.91, "levels_from_the_vacuum_eV": {"highest_filled": -7.84, "lowest_empty": -2.65}}, {"molecules": 4, "per_nm2": 2.8, "bonds_to_the_face": {"O–Si": {"for_each_molecule": 1.0, "mean_Å": 1.65}}, "hydrogen_bonds": {"the face's O–H to its O": {"for_each_molecule": 0.2, "mean_Å": 1.83}}, "heights_Å": [0.5, 0.9, 1.2, 1.3], "spacing_Å": 4.0, "hidden_share": 0.38, "widest_opening_Å": 5.0, "charge_e": -0.84, "protons_on_the_face": {"O–H": 2}, "dipole_e_Å": -0.78, "levels_from_the_vacuum_eV": {"highest_filled": -7.69, "lowest_empty": -2.54}}, {"molecules": 5, "per_nm2": 3.4, "bonds_to_the_face": {"O–Si": {"for_each_molecule": 1.0, "mean_Å": 1.66}}, "hydrogen_bonds": {"the face's O–H to its O": {"for_each_molecule": 0.2, "mean_Å": 1.72}}, "heights_Å": [0.1, 1.1, 1.3, 1.8, 2.5], "spacing_Å": 3.8, "hidden_share": 0.47, "widest_opening_Å": 4.8, "charge_e": -0.84, "protons_on_the_face": {"O–H": 1}, "dipole_e_Å": -0.79, "levels_from_the_vacuum_eV": {"highest_filled": -7.74, "lowest_empty": -2.36}}, {"molecules": 6, "per_nm2": 4.1, "is": "the full layer", "bonds_to_the_face": {"O–Si": {"for_each_molecule": 1.0, "mean_Å": 1.65}}, "heights_Å": [0.4, 1.1, 1.3, 1.4, 1.4, 1.9], "spacing_Å": 3.1, "hidden_share": 0.53, "widest_opening_Å": 4.7, "charge_e": -0.84, "dipole_e_Å": -0.87, "levels_from_the_vacuum_eV": {"highest_filled": -7.72, "lowest_empty": -2.36}}]}, "full_layer": {"criterion": "By our own criterion the layer is full once further molecules would each gain over 0.6 eV less than the first, on average. That includes 0.1 eV, as its first molecule lies deeper than in the separate calculation on the clean face. The rest is the least limit that we use.", "molecules": 6, "per_nm2": 4.1, "beyond": "The search saw no open site left of the sort that this form needs.", "count_by_each_method_among_the_listed_coverages": {"r²SCAN+rVV10": 6, "rev-vdW-DF2": 6, "optB88-vdW": 6, "HSE06-D3(BJ)": 6}}, "values": [{"quantity": "the energy of adding the first molecule", "eV": {"r²SCAN+rVV10": -0.04, "rev-vdW-DF2": -0.04, "optB88-vdW": -0.08, "HSE06-D3(BJ)": -0.06, "ωB97M-V": -0.05}, "agreement": "The slab's 5 methods with dispersion agree on the sign, and span 0.04 eV, or 100% of r²SCAN+rVV10's value."}, {"quantity": "the mean energy of adding a molecule, up to the full layer", "eV": {"r²SCAN+rVV10": 0.25, "rev-vdW-DF2": 0.28, "optB88-vdW": 0.21, "HSE06-D3(BJ)": 0.26, "ωB97M-V": 0.21}, "agreement": "The slab's 5 methods with dispersion agree on the sign, and span 0.07 eV, or 28% of r²SCAN+rVV10's value."}], "structure": {"about": "The full layer as r²SCAN+rVV10 relaxed it, in Å, without the hydrogens on carbon. The vacuum lies along +z.", "cell_in_the_plane": [[12.05, 0.0], [-0.18, 12.04]], "molecules": ["O 11.66 5.16 15.61; C 12.32 4.91 16.77; O 12.47 3.79 17.16", "O 7.18 10.40 14.81; C 7.60 10.32 16.10; O 7.14 10.96 17.00", "O 7.22 6.64 15.55; C 5.95 6.17 15.56; O 5.56 5.27 14.87", "O 10.98 0.99 15.92; C 12.30 0.83 16.10; O 13.05 0.44 15.24", "O 7.03 2.82 16.15; C 5.92 2.91 16.94; O 5.79 3.80 17.72", "O 8.85 4.43 15.07; C 9.24 4.21 16.37; O 9.19 5.05 17.22"], "atoms_of_the_face_that_they_are_bonded_to": "Si 5.88 11.32 14.35; Si 10.20 0.77 14.48; Si 8.41 5.96 14.64; Si 7.26 1.92 14.80; Si 11.28 6.54 14.81"}, "notes_on_the_results": {"doubts": ["At 200 °C, with the inhibitor at 100 Pa and what it gives off at 0.1 Pa, this layer's free energy is about 0.8 eV a cell above that of a layer of 2 molecules, by r²SCAN+rVV10 and a lone molecule's thermal terms. So it would fill only with more of the inhibitor, or less of that gas."]}, "run_times": ["search for a layer's packing with the learned potential PET-MAD and D3(BJ), 7 runs (105 to 129 atoms): 2 to 449 s each on 32 vCPUs (AMD EPYC).", "r²SCAN+rVV10 relaxation, with the learned potential PET-MAD choosing the steps, 3 runs (101 to 111 atoms): 23 to 94 s each on 16 vCPUs (AMD EPYC).", "r²SCAN+rVV10 single point, with a search for lower electronic states, 9 runs (101 to 113 atoms): 40 to 103 s each on 16 vCPUs (AMD EPYC, Intel Xeon).", "anneals by molecular dynamics, and relaxations with a learned potential, and not DFT, 6 runs (103 to 113 atoms): 41 to 94 s each on one shared H100.", "r²SCAN+rVV10 start of a relaxation, with the learned potential PET-MAD choosing the steps, 30 runs (103 to 113 atoms): 29 to 359 s each on 16 vCPUs (AMD EPYC, Intel Xeon).", "r²SCAN+rVV10 relaxation of a molecule in the DFT code, with the learned potential PET-MAD choosing the steps, 2 runs (3 to 5 atoms): 34 to 50 s each on 8 vCPUs (AMD EPYC, Intel Xeon).", "r²SCAN+rVV10 single point of a molecule in the DFT code, with a search for lower electronic states, 2 runs (3 to 5 atoms): 18 to 35 s each on 8 vCPUs (AMD EPYC, Intel Xeon).", "search for a layer's weakest molecule with the learned potential PET-MAD and D3(BJ) (125 atoms): 118 s on 16 vCPUs (AMD EPYC).", "rev-vdW-DF2 single point, with a search for lower electronic states, 8 runs (101 to 113 atoms): 33 to 114 s each on 16 vCPUs (AMD EPYC, Intel Xeon).", "optB88-vdW single point, with a search for lower electronic states, 8 runs (101 to 113 atoms): 28 to 115 s each on 16 vCPUs (AMD EPYC, Intel Xeon).", "HSE06-D3(BJ) single point, with a search for lower electronic states (101 atoms): 16 s on one H200.", "ωB97M-V single point, with a search for lower electronic states (101 atoms): 29 s on one H200.", "HSE06-D3(BJ) single point, with a search for lower electronic states, 7 runs (103 to 113 atoms): 146 to 533 s each on 16 vCPUs (AMD EPYC, Intel Xeon).", "ωB97M-V single point, with a search for lower electronic states, 7 runs (103 to 113 atoms): 376 to 1,238 s each on 16 vCPUs (AMD EPYC, Intel Xeon).", "rev-vdW-DF2 single point of a molecule in the DFT code, with a search for lower electronic states, 2 runs (3 to 5 atoms): 16 to 74 s each on 8 vCPUs (AMD EPYC, Intel Xeon).", "optB88-vdW single point of a molecule in the DFT code, with a search for lower electronic states, 2 runs (3 to 5 atoms): 17 to 76 s each on 8 vCPUs (AMD EPYC, Intel Xeon).", "HSE06-D3(BJ) single point of a molecule in the DFT code, with a search for lower electronic states, 2 runs (3 to 5 atoms): 17 to 55 s each on 8 vCPUs (AMD EPYC, Intel Xeon).", "ωB97M-V single point of a molecule in the DFT code, with a search for lower electronic states, 2 runs (3 to 5 atoms): 48 to 125 s each on 8 vCPUs (AMD EPYC, Intel Xeon)."]}